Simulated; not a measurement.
{"formula": "C13H17NO4", "space_group": "P-1", "property": "Bader charges", "method": {"name": "r²SCAN+rVV10, with Bader's analysis of the density", "program": "our DFT code", "known_error": "In our tests on over 100 crystals, our DFT code's and VASP's mean charges of an element differed by 0.01 e in the median, and by about 0.3 e at most, in perchlorates, where our DFT code's match a calculation with all the electrons."}, "notes": ["Sites are numbered by element in the order of the structure's list, and are given only where an element's atoms differ by 0.05 e or more.", "A Bader charge is not an oxidation state: in a salt it's usually smaller, and in an alloy it also counts how the atoms share the space.", "Our own script averages the atoms' charges, and gives any maximum of the density on a bond between two like atoms of a non-metal or metalloid to those atoms.", "The remaining notes are on the crystal's structure and ground state.", "In a crystal of molecules, the gap in r²SCAN+rVV10 was typically 35 to 45% narrower than by G₀W₀ in our tests."], "structure": {"cell": {"a": 7.91, "b": 8.182, "c": 9.873, "alpha": 103.99, "beta": 96.71, "gamma": 96.07}, "sites": [["C", "2i", 0.0086, 0.0609, 0.2938], ["C", "2i", 0.0482, 0.7329, 0.4876], ["C", "2i", 0.0946, 0.8108, 0.6315], ["C", "2i", 0.1454, 0.6177, 0.4169], ["C", "2i", 0.1562, 0.1409, 0.2315], ["C", "2i", 0.1966, 0.3229, 0.0751], ["C", "2i", 0.2199, 0.4776, 0.9048], ["C", "2i", 0.2389, 0.7687, 0.7038], ["C", "2i", 0.2637, 0.0023, 0.1754], ["C", "2i", 0.2888, 0.5764, 0.4903], ["C", "2i", 0.335, 0.6511, 0.634], ["C", "2i", 0.4134, 0.1686, 0.6302], ["C", "2i", 0.4706, 0.8348, 0.2387], ["H", "2i", 0.0236, 0.8398, 0.9401], ["H", "2i", 0.0665, -0.0054, 0.3672], ["H", "2i", 0.0648, 0.236, 0.5691], ["H", "2i", 0.0742, 0.0352, 0.7916], ["H", "2i", 0.1101, 0.5595, 0.3047], ["H", "2i", 0.1575, 0.4667, 0.7984], ["H", "2i", 0.2382, 0.2389, 0.3153], ["H", "2i", 0.2161, 0.6045, 0.9709], ["H", "2i", 0.2777, 0.829, 0.8154], ["H", "2i", 0.353, 0.4545, 0.9045], ["H", "2i", 0.3656, 0.4882, 0.4343], ["H", "2i", 0.318, 0.055, 0.5942], ["H", "2i", 0.3481, 0.2811, 0.653], ["H", "2i", 0.3801, 0.7179, 0.1981], ["H", "2i", 0.4466, 0.621, 0.6931], ["H", "2i", 0.4592, 0.1442, 0.846], ["H", "2i", 0.4875, 0.1771, 0.5453], ["O", "2i", 0.1217, 0.3517, 0.9548], ["O", "2i", 0.2464, 0.9218, 0.0525], ["O", "2i", 0.3409, 0.3875, 0.1343], ["O", "2i", 0.3721, 0.9758, 0.2776], ["N", "2i", 0.09, 0.2152, 0.1219]], "relaxed_in": "r²SCAN+rVV10", "starting_structure": "a measured one from the Crystallography Open Database"}, "values": {"mean_charges_e": {"C": 0.37, "H": 0.08, "O": -1.21, "N": -1.29}, "charges_of_unlike_sites_e": {"C1": 0.01, "C2": -0.05, "C3": -0.03, "C4": -0.03, "C5": 0.43, "C6": 2.14, "C7": 0.42, "C8": -0.05, "C9": 1.66, "C10": -0.05, "C11": -0.06, "C12": -0.01, "C13": 0.41, "H1": 0.49, "H2": 0.04, "H3": 0.03, "H4": 0.04, "H5": 0.05, "H6": 0.05, "H7": 0.08, "H8": 0.07, "H9": 0.07, "H10": 0.07, "H11": 0.04, "H12": 0.03, "H13": 0.02, "H14": 0.07, "H15": 0.09, "H16": 0.05, "H17": 0.05, "O1": -1.16, "O2": -1.25, "O3": -1.27, "O4": -1.15}, "mean_basin_volumes_Å3": {"C": 8.9, "H": 6.2, "O": 16.3, "N": 12.8}}, "ground_state": {"method": "r²SCAN+rVV10", "program": "our DFT code", "energy_above_hull_meV_per_atom": 157, "magnetic_order": "none"}, "notes_on_the_results": {"notes": ["The remaining notes are on the crystal's structure and ground state.", "Its volume ends 8% smaller and its cell's b ends 7% shorter than in the measured structure from which it began. The calculation leaves out thermal and zero-point expansion."]}, "run_times": {"this_property": ["Our DFT code, r²SCAN+rVV10 single point with Bader charges (70 atoms, 75 k-points): 74 s on 16 vCPUs (Intel Xeon)."]}}